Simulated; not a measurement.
{"formula": "Cd2SnSiAs4", "space_group": "I-4", "property": "Seebeck coefficient against doping and temperature", "of": {"carriers": "electrons"}, "method": {"name": "Boltzmann equation at a constant relaxation time, on HSE06's bands with spin–orbit coupling, as our own script fitted them to its levels and r²SCAN's", "program": "The DFT code and BoltzTraP2 26.3.1", "known_error": "In our tests on 16 doped crystals with gaps under 1 eV in r²SCAN, it missed 66 measured coefficients by 20 μV/K in the median, and nine in ten by under 70."}, "notes": ["BoltzTraP2 interpolated the bands from 278 k-points that symmetry leaves distinct, and misses further points near the edges by about 2 meV.", "Each mass is that of one parabolic band with as many electrons and the same conductivity or Seebeck coefficient.", "The values without an axis are for grains of all orientations side by side.", "While one sign of carrier conducts, the coefficient depends on how the relaxation time changes with energy, and not on its length. The second set of values has scattering in proportion to the density of states, which in doped crystals missed measurements by more, nearly always falling short, and sometimes had the wrong sign.", "Doping only moves the Fermi level in the static crystal's bands, which is crude at 10²¹ per cm³. Phonon drag and polarons are left out, and whether the crystal can be so doped or so heated isn't calculated."], "caution": "Some of these results are doubtful; see the notes after them.", "values": {"net_doping_per_cm3": [1e+18, 1e+19, 1e+20, 1e+21], "seebeck_coefficient_microvolt_per_K": {"300 K": [-156, -48, null, null], "600 K": [-242, -93, null, null], "900 K": [-301, -136, null, null]}, "seebeck_coefficient_with_scattering_by_density_of_states_microvolt_per_K": {"300 K": [-107, -17, null, null], "600 K": [-181, -40, null, null], "900 K": [-231, -67, null, null]}, "seebeck_coefficient_by_axis_microvolt_per_K": {"a": {"300 K": [-157, -48, null, null], "600 K": [-243, -94, null, null], "900 K": [-302, -137, null, null]}, "c": {"300 K": [-155, -47, null, null], "600 K": [-240, -91, null, null], "900 K": [-298, -133, null, null]}}, "conductivity_over_relaxation_time_1e18_per_ohm_m_s": {"300 K": [0.39, 3.0, null, null], "600 K": [0.35, 2.8, null, null], "900 K": [0.31, 2.6, null, null]}, "conductivity_over_relaxation_time_by_axis_1e18_per_ohm_m_s": {"a": {"300 K": [0.39, 3.0, null, null], "600 K": [0.35, 2.9, null, null], "900 K": [0.31, 2.7, null, null]}, "c": {"300 K": [0.38, 2.9, null, null], "600 K": [0.34, 2.7, null, null], "900 K": [0.3, 2.5, null, null]}}, "undoped_seebeck_coefficient_microvolt_per_K": {"600 K": -547, "900 K": -355}, "undoped_seebeck_coefficient_with_scattering_by_density_of_states_microvolt_per_K": {"600 K": -730, "900 K": -472}, "undoped_seebeck_coefficient_by_axis_microvolt_per_K": {"a": {"600 K": -561, "900 K": -366}, "c": {"600 K": -518, "900 K": -332}}, "undoped_conductivity_over_relaxation_time_1e18_per_ohm_m_s": {"600 K": 0.00057, "900 K": 0.02}, "undoped_conductivity_over_relaxation_time_by_axis_1e18_per_ohm_m_s": {"a": {"600 K": 0.00057, "900 K": 0.02}, "c": {"600 K": 0.00057, "900 K": 0.02}}, "undoped_carriers_of_each_sign_per_cm3": {"600 K": 1400000000000000.0, "900 K": 5.5e+16}, "fermi_level_above_the_conduction_band_bottom_eV": {"300 K": [0.04, 0.22, null, null], "600 K": [0.0, 0.2, null, null], "900 K": [-0.07, 0.17, null, null]}, "conductivity_mass_in_electron_masses": {"300 K": [0.073, 0.095, null, null], "600 K": [0.081, 0.1, null, null], "900 K": [0.092, 0.11, null, null]}, "seebeck_mass_in_electron_masses": {"300 K": [0.065, 0.074, null, null], "600 K": [0.069, 0.077, null, null], "900 K": [0.074, 0.082, null, null]}, "highest_power_factor_over_relaxation_time_1e10_W_per_m_K2_s": {"300 K": 0.96, "600 K": 2.6, "900 K": 6.5}, "doping_at_that_power_factor_per_cm3": {"300 K": 1e+18, "600 K": 4e+18, "900 K": 7e+19}, "seebeck_coefficient_at_that_power_factor_microvolt_per_K": {"300 K": -134, "600 K": -136, "900 K": -79}, "with_a_coefficient_of_at_least_100_microvolt_per_K": {"highest_power_factor_over_relaxation_time_1e10_W_per_m_K2_s": {"900 K": 4.9}, "doping_at_that_power_factor_per_cm3": {"900 K": 1e+19}, "seebeck_coefficient_at_that_power_factor_microvolt_per_K": {"900 K": -122}}, "gap_of_these_bands_eV": 0.89}, "structure": {"cell": {"a": 6, "c": 11.447}, "sites": [["Cd", "2a", 0, 0, 0], ["Cd", "2c", 0, 0.5, 0.25], ["Sn", "2b", 0, 0, 0.5], ["Si", "2d", 0, 0.5, 0.75], ["As", "8g", 0.2279, 0.2697, 0.6333]], "relaxed_in": "r²SCAN+rVV10", "starting_structure": "a calculated one, made by putting other elements into a structure from the Materials Project or the Crystallography Open Database and relaxing it with the learned potential PET-OMat"}, "ground_state": {"method": "r²SCAN+rVV10", "program": "dft", "energy_above_hull_meV_per_atom": 2, "magnetic_order": "none"}, "notes_on_the_results": {"notes": ["The bands are r²SCAN's, corrected by a fit to HSE06's own levels at 38 k-points. Near the edges the fit misses a point that is left out of it by about 1 meV, on average.", "The bands have a gap of 0.89 eV, against a gap of 0.53 eV in r²SCAN with spin–orbit coupling. HSE06 was made self-consistent on a thin k-mesh, which can widen a narrow gap by about 0.05 eV.", "Within 0.3 eV of their bottom, the conduction bands have minima at Γ (one valley).", "The undoped values hang on the gap, and the coefficient above all on the assumption that electrons and holes have the same relaxation time. At 600 and 900 K they hold only for a perfect crystal, since a real one's defects can outnumber so few carriers. At 300 K the gap is too wide for the sums to give them.", "A null Seebeck coefficient at one doping is where the Fermi level would lie over 0.5 eV beyond the gap, which wasn't calculated.", "The highest power factor is sought among the dopings of 10¹⁷ to 10²¹ per cm³ that give the coefficient the carriers' own sign, and leave the Fermi level within 0.5 eV of the gap. At 900 K it is still rising at one of those limits. At 900 K its coefficient is under 100 μV/K in size, so the carriers' own conduction of heat would leave a poor thermoelectric.", "The remaining notes are on the crystal's structure and ground state.", "At its size, the gap in r²SCAN+rVV10 is typically 20 to 40% too narrow, by our tests, and can be under half the real one."]}, "run_times": {"this_property": ["r²SCAN single point, 2 runs (8 atoms): 10 s (4×4×4 k-mesh) and 17 s (200 k-points) on 4 vCPUs (AMD EPYC).", "r²SCAN single point with band energies, 2 runs (8 atoms, 5×5×5 k-mesh): 11 s (bands at 3 k-points) and 34 s (bands at 97 k-points) on 4 vCPUs (AMD EPYC).", "r²SCAN+SOC single point with band energies, 6 runs (8 atoms, 5×5×5 k-mesh): from 15 s (bands at 21 k-points) to 48 s (bands at 110 k-points) on 16 vCPUs (AMD EPYC), summing to 3.0 min.", "Gaussian-process model of a hybrid's correction to the bands, 3 runs: 1 to 2 s each on 4 vCPUs (AMD EPYC), summing to 4 s.", "HSE06+SOC single point with band energies, 2 runs (8 atoms, 16 k-points, light settings): 4.0 min (bands at 15 k-points) and 4.4 min (bands at 18 k-points) on 16 vCPUs (AMD EPYC).", "BoltzTraP2, band interpolation and Boltzmann transport (8 atoms, 10 bands, 278 irreducible k-points): 10 s on 4 vCPUs (AMD EPYC).", "BoltzTraP2, band interpolation and search for valleys (8 atoms, 10 bands, 278 irreducible k-points): 10 s on 4 vCPUs (AMD EPYC).", "Together these used 3.1 vCPU-hours."]}}